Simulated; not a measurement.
{"step": "Co(CO)3(NO)* → Co(CO)3* + NO*", "face": "CoSi₂(111)", "about": "Part of a network of reactions for the thermal atomic layer deposition of CoSi2 on itself. The slab was cut from the crystal at rev-vdW-DF2's lattice (a = 5.349 Å), and is 10.7 Å thick, with its lowest 50% of atoms held and Si outermost. In rev-vdW-DF2 it had the lowest surface energy of 18 endings of 9 low-index faces that aren't polar, each in its smallest cell, at chemical potentials midway between those of the film's equilibria with its two neighbouring solids. In rev-vdW-DF2's tests of this slab with Cl, CO and an adatom, a finer k-mesh than the energies' moved an energy of adsorption by up to 0.02 eV (1.6%), a wider cell (where the site was the same) by 0.01 eV (1.2%), and more held layers by 0.09 eV (7.5%), where the percentages are of those energies' mean size.", "method": "Plane-wave PAW DFT in our DFT code. rev-vdW-DF2 made the structures and vibrations, from starts that learned potentials proposed, and r²SCAN+rVV10, optB88-vdW and RPBE are single points on those structures. optB88-vdW is close kin to rev-vdW-DF2, so their agreement shows little, and RPBE has no dispersion, so it binds large fragments too weakly. A star marks what is adsorbed. Each fragment is alone in its cell on a clean face, where a film that grows is crowded and rough. Energies are electronic, with no zero-point energy unless they say so. The slab is Co36Si72, with its lowest 54 atoms held, in a cell of 1.12 nm² by 30 Å, with a dipole correction. Its k-mesh is 2×2 shifted for structures and 3×3 shifted for energies, which are extrapolated from a Gaussian smearing of 0.2 eV. Each energy had a search for lower electronic states. rev-vdW-DF2's also tested for a magnet, and the other methods have spin only where it found one. Wavenumbers are with the slab held still, so by the reduced mass the stretch of a bond to one of its atoms is too low, by up to about half where that atom is much the lighter. Reactants and products are each at their lowest found, and apart, from runs that aren't among those timed here. For a metal complex that any cycle doses, a whole silane, H2, O2, O3 and N2O, that is only among the forms in which it lands from the gas. Free molecules and solids were relaxed in rev-vdW-DF2 too, in cells and meshes of their own, and each method has one cutoff for them and the slab. Atoms count as bonded within 1.22 times the sum of their covalent radii plus 0.1 Å, and hollows of different stacking aren't told apart.", "search": "The learned potential PET-MAD began 36 scans and 80 guesses with the bonds half made, and refined the lowest. Another learned potential climbed from 32 copies of the lowest tops. DFT tried 3 of the lowest paths, and a lower one may exist. Moves between sites and conformers are taken to be faster than the step. One calculator jumped between all these structures, which is the likely cause of any warning on its trajectory's energy.", "known_errors": ["Against 15 barriers of small molecules on Ru, Rh, Ir and NiAl, derived from measurements (three are those of functionals that match molecular beams, one of them RPBE), the mean absolute error was 0.41 eV (46% of the mean size) in rev-vdW-DF2, 0.50 (55%) in r²SCAN+rVV10, 0.35 (39%) in optB88-vdW and 0.16 (18%) in RPBE. On average rev-vdW-DF2 put the 7 from the gas 0.56 eV (77%) too low, the 5 splittings on the surface 0.29 eV (31%) too low and the 3 recombinations 0.28 eV (22%) too high. In rev-vdW-DF2, 29 differences between them of over 0.2 eV (0.87 on average) were 58% off, and 86% had the right sign. So rev-vdW-DF2 missed our pass mark (0.2 eV and 25%, with differences under 50% off and 85% right in sign). RPBE met it. Trends between faces are barely tested. No measured case had a halogen, a precursor or a large ligand, or was on Mo or a silicide.", "In all 26 whole reactions that were checked against tabulated enthalpies (of metal halides, carbonyls and RuO₄), all four methods put the way from the gaseous precursor to the film too far uphill, by a mean 1.6 to 1.9 eV a molecule (47% to 57% of the mean size). Their spread doesn't show this error, and how it's shared among the steps is unknown.", "A random 162 steps were searched again on PET-MAD alone, about three times as hard and from another seed. In rev-vdW-DF2 its top was over 0.1 eV lower (about 14% of a typical barrier) in 24, and that much higher in 11. Only 10 of the lower ones were converged saddles that lead to the products, and those were at most 0.5 eV lower.", "As a test of the program alone, VASP made r²SCAN+rVV10 single points on the same structures for 1099 steps of smaller fragments without spin. Its barriers differed from our DFT code's by a mean 0.004 eV (0.6% of their mean size), and by at most 0.03."], "outcome": "On the lowest proposed path DFT couldn't converge this step's saddle, so the barrier is only an estimate, which may be too high or too low. The top is no stationary point: DFT relaxed it with its reacting coordinates held where PET-MAD's path was highest, and with springs on any other bond within the adsorbate that was about to part. Its distances from the slab were held too, as a first relaxation slid away from that point or was otherwise unsound. ", "reaction_energy_eV": {"rev-vdW-DF2": -1.33, "r²SCAN+rVV10": -1.46, "optB88-vdW": -1.27, "RPBE": -0.56, "range": "0.90 eV, 78% of their mean size (0.19 eV without RPBE)", "signs": "agree"}, "in_rev-vdW-DF2": {"apart": {"Co(CO)3(NO)*": "no bond to the slab", "Co(CO)3*": "Co to 1 Co and 3 Si", "NO*": "N to 1 Co and 1 Si; O to 1 Si"}, "at_the_top": {"bonds_to_the_slab_Å": {"Co1–Si(s)": [2.79]}, "own_bonds_Å": {"Co1–C2": 1.79, "C2–O3": 1.15, "Co1–C4": 1.77, "C4–O5": 1.15, "Co1–C6": 1.8, "C6–O7": 1.15, "Co1–N8": 1.75, "N8–O9": 1.16}, "bader_charge_e": -0.04, "bader_charges_e": {"Co1": 0.7, "C2": 0.95, "O3": -1.12, "C4": 0.98, "O5": -1.1, "C6": 0.95, "O7": -1.12, "N8": 0.1, "O9": -0.37}, "work_function_eV": {"clean": 5.15, "with_it": 4.71}, "largest_move_of_a_slab_atom_Å": 0.17, "wavenumbers_cm-1": "13i 26 30 34 41 52 76 79 100 103 142 277 295 320 406 448 465 478 487 496 502 536 542 1761 2003 2021 2075", "structure_Å": "Co1 0.00 0.00 2.95; C2 0.16 1.78 2.79; O3 0.18 2.93 2.81; C4 -0.05 -0.04 4.71; O5 -0.04 -0.04 5.86; C6 1.58 -0.84 2.78; O7 2.56 -1.44 2.79; N8 -1.49 -0.77 2.45; O9 -2.52 -1.30 2.41; Si(s) -0.22 -0.08 0.17"}}, "notes": ["Co(CO)3(NO)* is taken as it lands from the gas, with no full bond from its Co to the slab. A form with one may be much lower, and may be the one in which it lands on another face.", "In RPBE the reactant lies above the free molecule at this structure, so that method's rates here mean little."], "run_times": ["a search for a fragment's poses with the learned potential PET-MAD (117 atoms): 1,436 s on 16 vCPUs (AMD EPYC).", "a search for a step's saddles with the learned potential PET-MAD (117 atoms): 7,549 s on 16 vCPUs (AMD EPYC).", "rev-vdW-DF2 search for a saddle and its ends in our DFT code, with the learned potential PET-MAD choosing the steps, 2 runs (117 atoms): 777 to 5,112 s each on 16 vCPUs (AMD EPYC).", "rev-vdW-DF2 relaxation of a slab in our DFT code (108 atoms): 32 s on 16 vCPUs (AMD EPYC).", "rev-vdW-DF2 single point on a slab in our DFT code, with a search for lower electronic states, 3 runs (108 to 117 atoms): 27 to 582 s each on 16 vCPUs (AMD EPYC).", "r²SCAN+rVV10 single point on a slab in our DFT code, with a search for lower electronic states, 2 runs (108 to 117 atoms): 159 to 315 s each on 16 vCPUs (AMD EPYC).", "optB88-vdW single point on a slab in our DFT code, with a search for lower electronic states, 2 runs (108 to 117 atoms): 43 to 102 s each on 16 vCPUs (AMD EPYC).", "RPBE single point on a slab in our DFT code, with a search for lower electronic states, 2 runs (108 to 117 atoms): 38 to 60 s each on 16 vCPUs (AMD EPYC).", "searches for saddles and their ends with a learned potential, and not DFT (117 atoms): 42 s on one shared H100.", "rev-vdW-DF2 relaxation of a held top in our DFT code, with the learned potential PET-MAD choosing the steps (117 atoms): 125 s on 16 vCPUs (AMD EPYC).", "rev-vdW-DF2 force constants of an adsorbate by finite differences in our DFT code, 2 runs (117 atoms): 630 to 681 s each on 16 vCPUs (AMD EPYC)."]}